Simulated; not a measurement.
{"material": "amorphous LaAlO₃", "defect": "interstitial Cl", "method": "These results are calculated by density functional theory, in the hybrid HSE06 unless a key names another functional. The film is modelled by 6 periodic cells, with no surface, which were chosen from 8 for a low energy and a wide gap. First the learned potential PET-MAD-S 1.6 quenched them from the melt at about 60 K/ps, with springs to keep hot anions from pairing. r²SCAN then aged each by keeping whichever of over 100 local disturbances lowered it, and r²SCAN+rVV10 relaxed it to zero stress. Plain r²SCAN then relaxed its atoms once more. Each site is a random hollow of a cell. The film only relaxes about the defect, and isn't melted or annealed with it, so an impurity that was there during growth may be bonded otherwise. The search can move the defect by a bond or more, and to another place at each charge. Our plane-wave PAW DFT code relaxed each charge at fixed volume and spin, first in r²SCAN (500 eV) from distorted starts and from the neighbouring charges' structures, and then in HSE06 (450 eV) from the best of those, at the k-point (¼, ¼, ¼), with Γ too for the band edges. Spin–orbit coupling and zero-point motion are left out. Charged cells have Kumagai and Oba's correction, and vertical levels that of Gake et al., both in our own code, with the film's dielectric constants from perturbation theory in r²SCAN, at Γ in one to three of its cells.", "known_error": "In our tests, mostly on vacancies, H and main-group guests in oxides and nitrides, a site's thermodynamic level in HSE06 moved by 0.05 eV in VASP at the same structures (root mean square), by 0.2 in a cell four times as large, and by 0.2 with 60% more starts, which moved a mean of six sites by 0.1. Most hardly moved, and a few by 1 eV or more. Those starts moved HSE06's vertical levels by 0.4 eV, and formation energies in both HSE06 and r²SCAN by 0.2, apart from two sites in Si₃N₄. Where we compared them, HSE06's gaps of such cells lay from about 1.5 eV under measured ones (SiO₂ and AlN) to about 1 over (Nb₂O₅), so whether a level near an edge is in a real film's gap isn't settled.", "check_against_measurements": "In HSE06, eleven vertical levels in amorphous oxides were 0.9 eV from measured absorption, photoemission and detrapping energies (root mean square), which misses our bar of 0.6, though an absorption also has the attraction that these leave out. The error in a change was 1.2 eV, against 2.1 for predicting none. HSE06's thermodynamic levels in two silicate glasses failed against redox potentials in melts: under 80% of pairs were in order, and changes were worse than predicting none. A melt compensates each charge and these cells don't, and the errors follow the defect's charge, by about 1 eV for each unit.", "definitions": "A level is the Fermi level at which two relaxed charges are equal in energy, whatever barrier lies between them. A vertical level keeps the atoms of its first charge, and has no attraction between electron and hole. Each method's edges are its own highest filled and lowest empty levels of the same cell with nothing added. They can be tail states, and they and the film's own traps can lie on the miscoordinated atoms that a fast quench leaves. U is the level at which a charge gains an electron less that at which it loses one. It is given only at sites where every carrier is on or beside the defect, so its mean needn't be the difference of the mean levels. A carrier counts as spread if under about half of it lies in a sphere of 15 atoms' volume. So small a cell can't hold a shallow, hydrogen-like state. A state with no unpaired electron is spin-restricted. Each method has its own state of each charge, which is the lowest that it found, except that one with a spread carrier has to be 0.7 eV lower to count, and one with a carrier trapped elsewhere 0.5 eV. Charges that weren't tried can be lower, as the film itself can trap further carriers. A bond is any contact within 0.45 Å of the covalent radii's sum that no third atom bridges at over 80°. Formation energies have the Fermi level at the method's own valence edge, and exchange atoms with Cl₂ molecules. They leave out what the glass itself gained, where undoing the defect shows a gain. An atom's spin or share is that in its Voronoi cell.", "charges_tried": ["+1", "0", "−1"], "site": "4 of 6", "place_angstrom": [3.26, 10.24, 5.4], "the_host_cells_atoms_by_number_of_bonds_in_r2scan": {"Al": {"4": 18, "5": 3}, "La": {"5": 1, "6": 6, "7": 10, "8": 4}, "O": {"3": 24, "4": 37, "5": 2}}, "structure_before_relaxing_made_from_the_r2scan_host": {"lattice_angstrom": [[11.902, 0.351, 0.035], [0.346, 11.219, -0.423], [0.026, -0.409, 11.36]], "positions_angstrom": {"Al1": [9.3, 8.89, 8.03], "Al2": [11.75, 7.16, 7.25], "Al3": [11.86, 4.49, 6.2], "Al4": [4.35, 1.67, 6.8], "Al5": [8.43, 8.56, 0.82], "Al6": [2.98, 4.96, 9.39], "Al7": [7.0, 9.37, 9.69], "Al8": [3.85, 4.18, 2.3], "Al9": [6.9, 2.57, 5.66], "Al10": [3.5, 7.81, 3.26], "Al11": [11.81, 8.93, 9.89], "Al12": [4.44, 10.61, 8.64], "Al13": [4.52, 2.49, 10.44], "Al14": [7.47, 3.2, 0.11], "Al15": [6.92, 3.77, 2.6], "Al16": [9.24, 3.97, 4.76], "Al17": [11.14, 1.96, 3.05], "Al18": [2.06, 10.48, 10.51], "Al19": [3.44, 1.39, 0.8], "Al20": [4.9, 1.44, 3.65], "Al21": [9.99, 2.93, 9.36], "La22": [5.13, 9.78, 1.43], "La23": [1.77, 1.89, 4.65], "La24": [2.36, 7.33, 0.39], "La25": [8.06, 5.72, 7.54], "La26": [3.8, 4.68, 5.91], "La27": [9.76, 8.42, 4.97], "La28": [6.03, 10.13, 5.41], "La29": [9.62, 0.05, 11.1], "La30": [11.67, 9.86, 2.2], "La31": [1.97, 9.15, 6.77], "La32": [8.18, 0.57, 3.15], "La33": [9.5, 5.98, 2.02], "La34": [11.05, 5.88, 10.09], "La35": [6.25, 5.96, 11.46], "La36": [5.01, 7.25, 8.21], "La37": [10.38, 0.74, 6.16], "La38": [7.34, 1.38, 8.5], "La39": [1.22, 1.65, 8.37], "La40": [0.93, 6.02, 3.69], "La41": [6.2, 6.78, 4.0], "La42": [1.05, 3.59, 0.58], "O43": [6.67, 6.02, 9.24], "O44": [5.27, 9.36, 9.53], "O45": [6.36, 11.12, 3.05], "O46": [8.87, 2.27, 10.58], "O47": [7.46, 8.31, 5.11], "O48": [4.96, 0.54, 7.99], "O49": [7.23, 2.28, 1.58], "O50": [0.37, 2.91, 2.79], "O51": [3.19, 5.73, 7.82], "O52": [6.2, 2.88, 10.28], "O53": [7.64, 4.69, 0.99], "O54": [12.26, 10.57, 10.26], "O55": [4.11, 6.01, 10.33], "O56": [9.74, 10.0, 6.77], "O57": [2.66, 10.66, 8.82], "O58": [8.08, 4.72, 3.63], "O59": [3.86, 3.14, 0.79], "O60": [9.28, 10.05, 1.13], "O61": [11.23, 5.34, 0.81], "O62": [9.39, 4.5, 8.97], "O63": [1.52, 5.15, 10.35], "O64": [2.8, 2.41, 6.84], "O65": [12.05, 8.43, -0.02], "O66": [2.43, 5.17, 1.93], "O67": [9.97, 7.36, 7.38], "O68": [11.64, 3.03, 9.91], "O69": [3.3, 3.22, 9.47], "O70": [9.7, 1.56, 8.29], "O71": [3.51, 6.43, 4.32], "O72": [8.2, 3.64, 6.13], "O73": [6.38, 2.58, 3.97], "O74": [10.9, 7.7, 3.02], "O75": [7.8, 10.93, 9.62], "O76": [3.91, 0.74, 2.31], "O77": [11.94, 5.48, 7.62], "O78": [9.17, 7.18, 0.04], "O79": [2.93, 9.75, 0.13], "O80": [1.45, 4.36, 5.23], "O81": [5.48, 4.82, 2.44], "O82": [4.25, 0.88, 5.23], "O83": [11.83, 2.78, 6.47], "O84": [4.68, 8.94, 3.89], "O85": [0.63, 7.84, 8.44], "O86": [10.08, 10.42, 3.91], "O87": [5.85, 6.05, 6.28], "O88": [10.1, 9.11, 9.56], "O89": [4.31, 0.71, 10.6], "O90": [1.86, 8.15, 2.77], "O91": [4.45, 7.54, 1.73], "O92": [7.6, 8.51, 8.27], "O93": [3.75, 3.02, 3.64], "O94": [6.97, 8.97, -0.08], "O95": [0.71, -0.14, 6.87], "O96": [4.27, 9.36, 7.08], "O97": [5.56, 2.94, 6.74], "O98": [7.63, 7.64, 2.16], "O99": [1.78, 1.26, 0.33], "O100": [10.35, 1.06, 1.81], "O101": [12.06, 0.73, 3.94], "O102": [12.3, 7.82, 5.73], "O103": [7.41, 0.93, 6.06], "O104": [10.54, 5.09, 5.1], "O105": [9.74, 2.4, 4.11], "Cl106": [3.26, 10.24, 5.4]}}, "gap_in_hse06_ev": 5.37, "gap_in_r2scan_ev": 4.31, "levels": [{"charges": "+1/0", "above_valence_edge_in_hse06_ev": 1.84, "below_conduction_edge_in_hse06_ev": 3.53, "above_valence_edge_in_r2scan_ev": 0.96}, {"charges": "0/−1", "above_valence_edge_in_hse06_ev": 0.98, "below_conduction_edge_in_hse06_ev": 4.39, "above_valence_edge_in_r2scan_ev": 0.28}, {"charges": "+1/−1", "above_valence_edge_in_hse06_ev": 1.41, "below_conduction_edge_in_hse06_ev": 3.96, "above_valence_edge_in_r2scan_ev": 0.62}], "vertical_levels": [{"from_charge": "+1", "to_charge": "0", "above_valence_edge_in_hse06_ev": 5.46, "below_conduction_edge_in_hse06_ev": -0.08, "notes_on_hse06": ["Here it lies within the conduction band."]}, {"from_charge": "0", "to_charge": "−1", "above_valence_edge_in_hse06_ev": 2.96, "below_conduction_edge_in_hse06_ev": 2.41}], "u_by_charge_in_hse06_ev": {"0": -0.86}, "states_in_hse06": [{"charge": "+1", "unpaired_electrons": 0, "carriers": "on or beside the defect", "lowest_of_the_charges_tried_at_fermi_levels": "below 1.41 eV", "formation_energy_in_hse06_ev": -1.04, "formation_energy_in_r2scan_ev": -0.52, "correction_included_in_hse06_ev": 0.21, "bonds_of_the_added_Cl": "O at 1.73, La at 3.25 Å", "new_bonds_between_anions": ["O84–Cl106 at 1.73 Å"], "other_minima": [{"uncorrected_energy_over_this_in_hse06_ev": 0.97, "unpaired_electrons": 2, "carriers": "some trapped elsewhere in the film"}], "unpaired_electrons_tried_in_either_method": [0, 2], "starts": {"HSE06": 2, "r²SCAN": 15}, "largest_force_ev_per_angstrom": 0.009, "relaxed_positions_of_atoms_that_moved_over_0.15_angstrom": {"Al10": [3.32, 7.82, 3.35], "La22": [5.07, 9.87, 1.05], "La23": [1.77, 2.09, 4.66], "La27": [9.58, 8.47, 4.97], "La30": [11.54, 9.73, 2.21], "La35": [6.38, 5.89, 11.4], "La40": [0.71, 5.92, 3.6], "O45": [6.25, 11.01, 3.06], "O47": [7.25, 8.46, 4.89], "O56": [9.53, 10.09, 6.78], "O61": [11.45, 5.54, 0.97], "O69": [3.45, 3.27, 9.41], "O71": [3.76, 6.53, 4.41], "O74": [10.71, 7.68, 3.06], "O84": [3.48, 9.32, 4.35], "O90": [1.7, 7.86, 2.68], "O91": [4.5, 7.89, 2.05], "O95": [0.52, -0.18, 7.13], "O98": [7.65, 7.45, 2.1], "O100": [10.39, 0.9, 1.9], "O101": [12.02, 0.81, 4.11], "Cl106": [2.18, 10.38, 3.95]}}, {"charge": "0", "unpaired_electrons": 1, "carriers": "on or beside the defect", "formation_energy_in_hse06_ev": 0.8, "formation_energy_in_r2scan_ev": 0.44, "bonds_of_the_added_Cl": "La at 2.93, La at 3.11, La at 3.16 Å", "atoms_with_most_spin": [{"atom": "O101", "spin": 0.53, "from_the_added_atom_angstrom": 2.3, "bonds": "Al at 1.80, La at 2.38, La at 2.53, La at 3.10 Å"}, {"atom": "Cl106", "spin": 0.38}], "other_minima": [{"uncorrected_energy_over_this_in_hse06_ev": 0.1, "unpaired_electrons": 1}], "unpaired_electrons_tried_in_either_method": [1], "starts": {"HSE06": 2, "r²SCAN": 16}, "largest_force_ev_per_angstrom": 0.019, "relaxed_positions_of_atoms_that_moved_over_0.15_angstrom": {"Al10": [3.52, 7.66, 3.19], "La23": [1.8, 2.06, 4.67], "La30": [11.57, 9.69, 2.14], "O71": [3.6, 6.3, 4.27], "O76": [4.06, 0.77, 2.22], "O90": [1.85, 7.85, 2.65], "O95": [0.44, -0.16, 7.16], "O100": [10.44, 0.95, 1.88], "O101": [11.86, 0.97, 4.28], "Cl106": [2.06, 10.38, 3.81]}}, {"charge": "−1", "unpaired_electrons": 0, "lowest_of_the_charges_tried_at_fermi_levels": "above 1.41 eV", "formation_energy_in_hse06_ev": 1.79, "formation_energy_in_r2scan_ev": 0.72, "correction_included_in_hse06_ev": -0.03, "bonds_of_the_added_Cl": "Al at 2.66, La at 2.81, La at 3.07, La at 3.42 Å", "unpaired_electrons_tried_in_either_method": [0], "starts": {"HSE06": 1, "r²SCAN": 9}, "largest_force_ev_per_angstrom": 0.033, "relaxed_positions_of_atoms_that_moved_over_0.15_angstrom": {"O70": [9.59, 1.7, 8.21], "O84": [4.96, 8.75, 3.78], "O90": [1.84, 7.91, 2.62], "O95": [0.43, -0.17, 7.21], "O101": [11.89, 0.87, 4.06], "Cl106": [2.49, 10.06, 4.27]}}]}